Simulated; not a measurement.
{"formula": "Sr4GeP4", "space_group": "P-43n", "property": "piezoelectric response", "method": {"name": "r²SCAN+rVV10, from the Berry phases and stresses of strained cells, the Born charges and the vibrations at Γ, at 0 K, with the response to a field in r²SCAN", "program": "dft", "known_error": "In our tests of r²SCAN on three crystals like wurtzite, d₃₃ was 2 to 20% from the measured one, and a soft crystal's coefficients, or those whose electrons' and atoms' parts largely cancel, can be much further off."}, "notes": ["The coefficients are the independent ones of one domain, in Voigt's notation, with x along a and y in the plane of a and b. e is for a held strain, and d for a free crystal. Both change sign in the inverted crystal.", "The remaining notes are on the crystal's structure and ground state.", "The gap in r²SCAN+rVV10 is typically 20 to 30% too narrow, by our tests."], "caution": "Some of these results are doubtful; see the notes after them.", "structure": {"cell": {"a": 12.484}, "sites": [["Sr", "8e", 0.145, 0.145, 0.145], ["Sr", "24i", 0.096, 0.3553, 0.8674], ["Ge", "2a", 0, 0, 0], ["Ge", "6c", 0.25, 0.5, 0], ["P", "8e", 0.3915, 0.3915, 0.3915], ["P", "24i", 0.1067, 0.3524, 0.6173]], "relaxed_in": "r²SCAN+rVV10", "starting_structure": "a calculated one from the Materials Project"}, "values": {"largest_longitudinal_e_C_per_m2": 0.08, "largest_longitudinal_d_pC_per_N": 1.3, "largest_shear_d_pC_per_N": 2.2, "size_of_hydrostatic_d_pC_per_N": 0.0, "largest_longitudinal_g_mV_m_per_N": 9.5, "largest_thickness_coupling_k2_percent": 0.0, "largest_shear_thickness_coupling_k2_percent": 0.1, "largest_clamped_film_e31f_C_per_m2": 0.08, "largest_harvesting_figure_GPa": 0.04, "e_C_per_m2": {"e14": 0.07}, "d_pC_per_N": {"d14": 2.2}, "elastic_constants_GPa": {"C11": 105, "C12": 27.4, "C44": 29.6}}, "ground_state": {"method": "r²SCAN+rVV10", "program": "dft", "energy_above_hull_meV_per_atom": 0, "magnetic_order": "none"}, "notes_on_the_results": {"notes": ["The longitudinal e is largest in size along [111], at +0.08 C/m². Of that, −0.10 comes from the electrons with the atoms held, and +0.18 from the atoms' shifts, to which the vibration at 158 cm⁻¹ (57% P, 23% Ge and 20% Sr, by kinetic energy) gives +0.10.", "A plate's most nearly longitudinal thickness vibration has a coupling k² of under 0.1%, however the plate is cut. A shear thickness vibration's k² is up to 0.1%, with the normal along [110]. Its motion is along (x, y, z) = (0.00, 0.00, 1.00), with an e of 0.07 C/m² in size and a stiffness at zero field of 29.6 GPa. The static permittivity along that normal is 15.2.", "In a film that its substrate holds in the plane, the transverse coefficient e₃₁,f, which is the charge on its faces for a stretch in the plane, is up to 0.08 C/m² in size, with the film's normal along (x, y, z) = (0.40, 0.40, 0.83). With that normal, e₃₁,f is −0.08 C/m² for a stretch along (x, y, z) = (0.71, −0.71, 0.00), against −0.02 for one across that. Of the −0.08, +0.10 comes from the electrons with the atoms held, and −0.18 from the atoms' shifts, to which the vibration at 158 cm⁻¹ (57% P, 23% Ge and 20% Sr, by kinetic energy) gives −0.10. The harvesting figure e₃₁,f²/ε is under 0.1 GPa.", "In size, the largest longitudinal d is 1.3 pC/N, along [111]. The largest voltage coefficient g of a plate with electrodes on its faces, which is d over the free crystal's permittivity, both along its normal, is 9.5 mV m/N, along [111]. The largest shear coefficient of any cut is 2.2 pC/N in size, with the field along [001], and the shear in the plane normal to the field. The crystal isn't polar, so an equal pressure on all sides gives no polarisation.", "No total e here reaches 0.1 C/m², and two programs' values can differ by 0.02 C/m², so e and the figures that follow from it are rough."]}, "run_times": {"this_property": ["r²SCAN+rVV10 finite-difference Γ-point phonons with their ground state (72 atoms, 3×3×3 k-mesh): 33 min on 16 vCPUs (Intel Xeon).", "r²SCAN DFPT permittivity and Born charges with their ground state (72 atoms, 3×3×3 k-mesh, further k-points of its own for the field's response): 8 s on one H100 GPU.", "r²SCAN+rVV10 single point with Berry-phase polarisation, 3 runs (72 atoms, 3×3×3 k-mesh): 46 s to 1.8 min each on 16 vCPUs (Intel Xeon), summing to 3.8 min.", "Together these used 9.7 vCPU-hours and 8 s of an H100."]}}